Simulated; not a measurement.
{"formula": "Y2RhPtSi4", "space_group": "Amm2", "property": "relaxed structure and formation energy", "method": {"name": "r²SCAN", "program": "dft", "known_error": "On alloys and other crystals with few anions or none in our tests, it missed measured formation enthalpies by 0.05 eV per atom and volumes by 1.5% on average. Its competing phases and elements may have used any of our builds. Put on one zero, their energies agreed within 0.13 meV per atom in nine of ten, but about one magnetic run in fifty ended in another state."}, "notes": ["A learned potential took the relaxation's first steps, and DFT finished it. No distortion of lower symmetry was looked for, except any that an order of spins or orbitals brings, so the crystal may be unstable against one.", "The values with spin–orbit coupling rest on a further run, with no atom moved. All the others leave it out.", "The hull is built from a list of measured and predicted phases of these elements, in the same method. Most of those were relaxed by a learned potential and then loosely by DFT, which in a few left the potential's cell as it was.", "In our tests the cohesive energies of 22 transition metals missed by 0.4 eV per atom on average, and a compound carries its elements' errors in proportion.", "The states at the Fermi level are averaged over about 0.1 eV.", "A label such as Y1 counts that element's sites, in the structure's order.", "The formation energy is relative to hcp Y (ferromagnetic in r²SCAN, unlike the real metal; the moments lower that metal by about 40 meV per Y atom), fcc Rh, fcc Pt and diamond Si.", "Our list of phases has no other structure of this formula, so none was compared."], "values": {"formation_energy_eV_per_atom": -1.023, "energy_above_hull_meV_per_atom": 26, "cohesive_energy_eV_per_atom": 5.78, "band_gap_eV": 0.0, "states_at_fermi_level_per_eV_per_atom": 0.32, "unenhanced_sommerfeld_coefficient_mJ_per_K2_per_mol_of_atoms": 0.76, "density_g_per_cm3": 6.83, "volume_Å3_per_atom": 17.87, "magnetic_order": "none", "formation_energy_with_spin_orbit_eV_per_atom": -1.02, "band_gap_with_spin_orbit_eV": 0.0, "states_at_fermi_level_with_spin_orbit_per_eV_per_atom": 0.32, "dimensions_of_bonding": 3, "is_polar": true, "nearest_neighbours_Å": {"Rh–Si": 2.34, "Pt–Si": 2.35, "Y–Si": 3.09, "Y–Pt": 3.15}, "neighbours": {"Y1": "4 Pt at 3.15 Å and 10 Si (6 at 3.16, 2 at 3.19 and 2 at 3.22 Å)", "Y2": "10 Si at 3.09 to 3.19 Å and 4 Rh at 3.17 Å", "Rh": "5 Si (1 at 2.34 and 4 at 2.38 Å) and 4 Y at 3.17 Å", "Pt": "5 Si (1 at 2.35 and 4 at 2.44 Å) and 4 Y at 3.15 Å", "Si1 and Si4": "2 Rh at 2.38 Å, 2 Pt at 2.44 Å, 4 Si at 2.93 Å and 4 Y at 3.16 to 3.22 Å", "Si2": "1 Rh at 2.34 Å, 2 Si at 2.40 Å and 6 Y (4 at 3.13 and 2 at 3.16 Å)", "Si3": "1 Pt at 2.35 Å, 2 Si at 2.40 Å and 6 Y (2 at 3.09 and 4 at 3.16 Å)"}, "shortest_distances_of_other_pairs_Å": {"Rh–Pt": 3.82}, "lowest_mixture_of_other_formulas": [{"formula": "Y2Rh3Si5", "space_group": "C2/c", "share_of_atoms": 0.417, "formation_energy_eV_per_atom": -1.026, "structure_is_from": "the Materials Project"}, {"formula": "Y2PtSi3", "space_group": "P6/mmm", "share_of_atoms": 0.375, "formation_energy_eV_per_atom": -1.089, "structure_is_by_analogy": true}, {"formula": "Y2Pt3Si5", "space_group": "Ibam", "share_of_atoms": 0.208, "formation_energy_eV_per_atom": -1.024, "structure_is_by_analogy": true}], "energy_above_that_mixture_meV_per_atom": 26}, "structure": {"cell": {"a": 4.152, "b": 4.122, "c": 16.703}, "sites": [["Y", "2a", 0, 0, 0], ["Y", "2b", 0.5, 0, 0.2091], ["Rh", "2a", 0, 0, 0.7829], ["Pt", "2b", 0.5, 0, 0.4303], ["Si", "2a", 0, 0, 0.354], ["Si", "2a", 0, 0, 0.6431], ["Si", "2b", 0.5, 0, 0.5711], ["Si", "2b", 0.5, 0, 0.8524]], "relaxed_in": "r²SCAN", "before_relaxation": {"source": "a calculated one from the Open Quantum Materials Database", "space_group": "Amm2", "cell": {"a": 4.206, "b": 4.123, "c": 16.676}, "sites": [["Y", "2a", 0, 0, 0], ["Y", "2b", 0.5, 0, 0.2077], ["Rh", "2a", 0, 0, 0.7818], ["Pt", "2b", 0.5, 0, 0.4292], ["Si", "2a", 0, 0, 0.354], ["Si", "2a", 0, 0, 0.6409], ["Si", "2b", 0.5, 0, 0.5709], ["Si", "2b", 0.5, 0, 0.8506]]}}, "notes_on_the_results": {"notes": ["No lower state came from starting with parallel spins."]}, "run_times": {"relaxation_and_ground_state": ["The learned potential PET-MAD, first guess at the structure, which DFT may not use (8 atoms): 11 s on 4 vCPUs (AMD EPYC).", "r²SCAN single point, 5 runs (8 atoms): from 11 s (280 k-points, light settings) to 20 s (280 k-points, spin-polarised, light settings) on 4 vCPUs (AMD EPYC), summing to 80 s.", "r²SCAN relaxation, 2 runs (8 atoms): 12 s (270 k-points, 7 steps) and 14 s (576 k-points, 5 steps) on 16 vCPUs (AMD EPYC).", "r²SCAN single point with band energies (8 atoms, 320 k-points, bands at 281 k-points): 12 s on 16 vCPUs (AMD EPYC).", "r²SCAN single point with density of states (8 atoms, 189 k-points, 1,512-point k-mesh for the density of states): 10 s on 16 vCPUs (AMD EPYC).", "r²SCAN+SOC single point with density of states (8 atoms, 189 k-points, 1,512-point k-mesh for the density of states): 27 s on 16 vCPUs (AMD EPYC).", "Together these used 26 vCPU-minutes."]}}